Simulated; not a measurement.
{"material": "amorphous Be₀.₈La₀.₂O₁.₁ on GaN", "family": "amorphous insulators on GaN and silicon carbide", "design": {"channel": "GaN", "host": "Be", "guest": "La", "share": 0.2, "nitrogen": 0}, "what": "one periodic stack of amorphous Be₀.₈La₀.₂O₁.₁ and GaN(0001), with two interfaces", "formula": "Be56Ga120La14H18N120O86", "method": "Quenched from the melt with the learned potential PET-MAD, and partly relaxed in r²SCAN with the channel's inner planes held. The barriers use this stack's line-up, HSE06 edges for the channel, and dielectric-dependent PBE0 edges for the vibrating glass. The channel is two mirrored halves, whose backs are capped with hydrogen and face each other across a gap.", "check_against_measurements": {"summary": "Barriers for holes were compared with 18 photoemission values from three groups, mostly of simple oxides on GaN. A change of insulator within one group's values was 0.63 eV off, against 1.03 eV for predicting no change, but among the metal oxides alone it was hardly better than predicting no change. Barriers for electrons failed the same check (1.6 eV off, no better than no change), and oxynitrides, the interface's own dipole and the other properties are unchecked.", "properties": {"barrier for holes": {"bar": "missed, with an error in a change of 0.63 eV, where 0.5 was allowed and predicting no change gives 1.03", "least_change_taken_as_resolved": "0.65 eV"}}, "failed": {"barrier for electrons": "an error in a change of 1.63 eV, against a bar of 0.50 and 1.60 for predicting no change"}}, "known_limit": "Against 12 measured cases on GaN and SiC, ten of this method's conduction edges were within about 0.8 eV, as often high as low. MgO's was about 3 eV too low, and that of an oxide of Al and Ti 1.5 eV too high. So a change in the barrier for electrons between insulators was no better than predicting none.", "caveats": ["By our own rule, a cell is partly crystallised if its cations' strongest Bragg peak is over half a perfect crystal's. Glassy ones have 0.15 to 0.4 of it, and some lie between.", "The hybrid's gaps of these glasses can miss those of real films by about 2 eV either way. Silica's is 9.9 eV against a measured 8.9 (Afanas'ev and Stesmans, 2000), and MgO's barriers on GaN are 2.3 eV for holes and 0.1 for electrons, against a measured 1.2 and 2.8 (Supardan and colleagues, 2019)."], "quench_ps": 13.8, "partly_crystallised": false, "strongest_bragg_peak_of_the_cations": 0.111, "barriers_ev": {"electrons": 2.143, "holes": 1.755}, "r2scan_gap_at_one_k_point_ev": 2.244, "largest_force_left_ev_angstrom": 0.332, "structure_from_learned_potential": {"lattice_angstrom": [[9.567, 5.524, 0.0], [-9.567, 5.524, 0.0], [0.0, 0.0, 46.624]], "sites_fractional": [["Ga", 0.0005, 0.4985, 0.6019], ["Ga", 0.1593, 0.8277, 0.6031], ["Ga", 0.9922, 0.9958, 0.6031], ["Ga", 0.1662, 0.3355, 0.601], ["Ga", 0.332, 0.6645, 0.6006], ["Ga", 0.3238, 0.1567, 0.6022], ["Ga", 0.5, 0.4958, 0.5997], ["Ga", 0.6664, 0.8335, 0.602], ["Ga", 0.4959, 0.9918, 0.6036], ["Ga", 0.6599, 0.3233, 0.5996], ["Ga", 0.8307, 0.6613, 0.6003], ["Ga", 0.8318, 0.1694, 0.6026], ["N", 0.1649, 0.6669, 0.5876], ["N", 0.3293, 0.992, 0.5891], ["N", 0.1601, 0.1635, 0.5888], ["N", 0.3349, 0.4985, 0.5872], ["N", 0.4996, 0.8298, 0.5878], ["N", 0.4918, 0.3224, 0.5876], ["N", 0.6676, 0.6676, 0.5877], ["N", 0.8317, 0.0024, 0.5887], ["N", 0.661, 0.158, 0.5882], ["N", 0.83, 0.4927, 0.5875], ["N", 0.9959, 0.8312, 0.5883], ["N", 0.9978, 0.3327, 0.5875], ["Ga", 0.1664, 0.6671, 0.5461], ["Ga", 0.3332, 0.9986, 0.5468], ["Ga", 0.1657, 0.1662, 0.5466], ["Ga", 0.3334, 0.4998, 0.5457], ["Ga", 0.5001, 0.8332, 0.5462], ["Ga", 0.4985, 0.3313, 0.5458], ["Ga", 0.6671, 0.6676, 0.5458], ["Ga", 0.8335, 0.0006, 0.5466], ["Ga", 0.6659, 0.1646, 0.5462], ["Ga", 0.8335, 0.4991, 0.5458], ["Ga", 0.0001, 0.8336, 0.5463], ["Ga", 0.9995, 0.3333, 0.5461], ["N", 0.0, 0.5, 0.5323], ["N", 0.1667, 0.8333, 0.5323], ["N", 0.0, 0.0, 0.5323], ["N", 0.1667, 0.3333, 0.5323], ["N", 0.3333, 0.6667, 0.5323], ["N", 0.3333, 0.1667, 0.5323], ["N", 0.5, 0.5, 0.5323], ["N", 0.6667, 0.8333, 0.5323], ["N", 0.5, 0.0, 0.5323], ["N", 0.6667, 0.3333, 0.5323], ["N", 0.8333, 0.6667, 0.5323], ["N", 0.8333, 0.1667, 0.5323], ["Ga", 0.0, 0.5, 0.4904], ["Ga", 0.1667, 0.8333, 0.4904], ["Ga", 0.0, 0.0, 0.4904], ["Ga", 0.1667, 0.3333, 0.4904], ["Ga", 0.3333, 0.6667, 0.4904], ["Ga", 0.3333, 0.1667, 0.4904], ["Ga", 0.5, 0.5, 0.4904], ["Ga", 0.6667, 0.8333, 0.4904], ["Ga", 0.5, 0.0, 0.4904], ["Ga", 0.6667, 0.3333, 0.4904], ["Ga", 0.8333, 0.6667, 0.4904], ["Ga", 0.8333, 0.1667, 0.4904], ["N", 0.1667, 0.6667, 0.4766], ["N", 0.3333, 1.0, 0.4766], ["N", 0.1667, 0.1667, 0.4766], ["N", 0.3333, 0.5, 0.4766], ["N", 0.5, 0.8333, 0.4766], ["N", 0.5, 0.3333, 0.4766], ["N", 0.6667, 0.6667, 0.4766], ["N", 0.8333, 1.0, 0.4766], ["N", 0.6667, 0.1667, 0.4766], ["N", 0.8333, 0.5, 0.4766], ["N", 0.0, 0.8333, 0.4766], ["N", 1.0, 0.3333, 0.4766], ["Ga", 0.1667, 0.6667, 0.4347], ["Ga", 0.3333, 1.0, 0.4347], ["Ga", 0.1667, 0.1667, 0.4347], ["Ga", 0.3333, 0.5, 0.4347], ["Ga", 0.5, 0.8333, 0.4347], ["Ga", 0.5, 0.3333, 0.4347], ["Ga", 0.6667, 0.6667, 0.4347], ["Ga", 0.8333, 1.0, 0.4347], ["Ga", 0.6667, 0.1667, 0.4347], ["Ga", 0.8333, 0.5, 0.4347], ["Ga", 0.0, 0.8333, 0.4347], ["Ga", 1.0, 0.3333, 0.4347], ["N", 0.0, 0.5, 0.4209], ["N", 0.1667, 0.8333, 0.4209], ["N", 0.0, 0.0, 0.4209], ["N", 0.1667, 0.3333, 0.4209], ["N", 0.3333, 0.6667, 0.4209], ["N", 0.3333, 0.1667, 0.4209], ["N", 0.5, 0.5, 0.4209], ["N", 0.6667, 0.8333, 0.4209], ["N", 0.5, 0.0, 0.4209], ["N", 0.6667, 0.3333, 0.4209], ["N", 0.8333, 0.6667, 0.4209], ["N", 0.8333, 0.1667, 0.4209], ["Ga", 0.0, 0.5, 0.379], ["Ga", 0.1667, 0.8333, 0.379], ["Ga", 0.0, 0.0, 0.379], ["Ga", 0.1667, 0.3333, 0.379], ["Ga", 0.3333, 0.6667, 0.379], ["Ga", 0.3333, 0.1667, 0.379], ["Ga", 0.5, 0.5, 0.379], ["Ga", 0.6667, 0.8333, 0.379], ["Ga", 0.5, 0.0, 0.379], ["Ga", 0.6667, 0.3333, 0.379], ["Ga", 0.8333, 0.6667, 0.379], ["Ga", 0.8333, 0.1667, 0.379], ["N", 0.1667, 0.6667, 0.3652], ["N", 0.3333, 1.0, 0.3652], ["N", 0.1667, 0.1667, 0.3652], ["N", 0.3333, 0.5, 0.3652], ["N", 0.5, 0.8333, 0.3652], ["N", 0.5, 0.3333, 0.3652], ["N", 0.6667, 0.6667, 0.3652], ["N", 0.8333, 1.0, 0.3652], ["N", 0.6667, 0.1667, 0.3652], ["N", 0.8333, 0.5, 0.3652], ["N", 0.0, 0.8333, 0.3652], ["N", 1.0, 0.3333, 0.3652], ["H", 0.3333, 1.0, 0.3434], ["H", 0.1667, 0.1667, 0.3434], ["H", 0.3333, 0.5, 0.3434], ["H", 0.5, 0.8333, 0.3434], ["H", 0.6667, 0.6667, 0.3434], ["H", 0.6667, 0.1667, 0.3434], ["H", 0.8333, 0.5, 0.3434], ["H", 0.0, 0.8333, 0.3434], ["H", 1.0, 0.3333, 0.3434], ["Ga", 0.9993, 0.4979, 0.0036], ["Ga", 0.1631, 0.8312, 0.9993], ["Ga", 0.0022, 0.9983, 0.0005], ["Ga", 0.169, 0.3374, 0.0014], ["Ga", 0.3309, 0.6687, 0.0011], ["Ga", 0.3405, 0.1699, 0.9981], ["Ga", 0.5005, 0.4981, 0.0024], ["Ga", 0.6698, 0.8243, 0.9983], ["Ga", 0.5042, 0.9957, 0.999], ["Ga", 0.6699, 0.3303, 0.9989], ["Ga", 0.8325, 0.6602, 0.0006], ["Ga", 0.8413, 0.1659, 0.001], ["N", 0.1654, 0.6683, 0.015], ["N", 0.3342, 0.9986, 0.0115], ["N", 0.1715, 0.1683, 0.0125], ["N", 0.336, 0.504, 0.0145], ["N", 0.5046, 0.8303, 0.013], ["N", 0.5043, 0.3316, 0.014], ["N", 0.6684, 0.6619, 0.0149], ["N", 0.8326, 0.994, 0.0134], ["N", 0.6697, 0.163, 0.0128], ["N", 0.8316, 0.4956, 0.015], ["N", 0.9979, 0.8301, 0.0138], ["N", 0.0024, 0.3338, 0.016], ["Ga", 0.1667, 0.6674, 0.0563], ["Ga", 0.3334, 0.9999, 0.0546], ["Ga", 0.1678, 0.1669, 0.0551], ["Ga", 0.3338, 0.5009, 0.0561], ["Ga", 0.5015, 0.8332, 0.0552], ["Ga", 0.5009, 0.3327, 0.0556], ["Ga", 0.6673, 0.6667, 0.0561], ["Ga", 0.8327, 0.9986, 0.0553], ["Ga", 0.6672, 0.1665, 0.0551], ["Ga", 0.8323, 0.4992, 0.0562], ["Ga", 0.9996, 0.8325, 0.0557], ["Ga", 0.0001, 0.3331, 0.0568], ["N", 0.0, 0.5, 0.0694], ["N", 0.1667, 0.8333, 0.0694], ["N", 0.0, 0.0, 0.0694], ["N", 0.1667, 0.3333, 0.0694], ["N", 0.3333, 0.6667, 0.0694], ["N", 0.3333, 0.1667, 0.0694], ["N", 0.5, 0.5, 0.0694], ["N", 0.6667, 0.8333, 0.0694], ["N", 0.5, 0.0, 0.0694], ["N", 0.6667, 0.3333, 0.0694], ["N", 0.8333, 0.6667, 0.0694], ["N", 0.8333, 0.1667, 0.0694], ["Ga", 0.0, 0.5, 0.1114], ["Ga", 0.1667, 0.8333, 0.1114], ["Ga", 0.0, 0.0, 0.1114], ["Ga", 0.1667, 0.3333, 0.1114], ["Ga", 0.3333, 0.6667, 0.1114], ["Ga", 0.3333, 0.1667, 0.1114], ["Ga", 0.5, 0.5, 0.1114], ["Ga", 0.6667, 0.8333, 0.1114], ["Ga", 0.5, 0.0, 0.1114], ["Ga", 0.6667, 0.3333, 0.1114], ["Ga", 0.8333, 0.6667, 0.1114], ["Ga", 0.8333, 0.1667, 0.1114], ["N", 0.1667, 0.6667, 0.1251], ["N", 0.3333, 1.0, 0.1251], ["N", 0.1667, 0.1667, 0.1251], ["N", 0.3333, 0.5, 0.1251], ["N", 0.5, 0.8333, 0.1251], ["N", 0.5, 0.3333, 0.1251], ["N", 0.6667, 0.6667, 0.1251], ["N", 0.8333, 1.0, 0.1251], ["N", 0.6667, 0.1667, 0.1251], ["N", 0.8333, 0.5, 0.1251], ["N", 0.0, 0.8333, 0.1251], ["N", 1.0, 0.3333, 0.1251], ["Ga", 0.1667, 0.6667, 0.1671], ["Ga", 0.3333, 1.0, 0.1671], ["Ga", 0.1667, 0.1667, 0.1671], ["Ga", 0.3333, 0.5, 0.1671], ["Ga", 0.5, 0.8333, 0.1671], ["Ga", 0.5, 0.3333, 0.1671], ["Ga", 0.6667, 0.6667, 0.1671], ["Ga", 0.8333, 1.0, 0.1671], ["Ga", 0.6667, 0.1667, 0.1671], ["Ga", 0.8333, 0.5, 0.1671], ["Ga", 0.0, 0.8333, 0.1671], ["Ga", 1.0, 0.3333, 0.1671], ["N", 0.0, 0.5, 0.1808], ["N", 0.1667, 0.8333, 0.1808], ["N", 0.0, 0.0, 0.1808], ["N", 0.1667, 0.3333, 0.1808], ["N", 0.3333, 0.6667, 0.1808], ["N", 0.3333, 0.1667, 0.1808], ["N", 0.5, 0.5, 0.1808], ["N", 0.6667, 0.8333, 0.1808], ["N", 0.5, 0.0, 0.1808], ["N", 0.6667, 0.3333, 0.1808], ["N", 0.8333, 0.6667, 0.1808], ["N", 0.8333, 0.1667, 0.1808], ["Ga", 0.0, 0.5, 0.2228], ["Ga", 0.1667, 0.8333, 0.2228], ["Ga", 0.0, 0.0, 0.2228], ["Ga", 0.1667, 0.3333, 0.2228], ["Ga", 0.3333, 0.6667, 0.2228], ["Ga", 0.3333, 0.1667, 0.2228], ["Ga", 0.5, 0.5, 0.2228], ["Ga", 0.6667, 0.8333, 0.2228], ["Ga", 0.5, 0.0, 0.2228], ["Ga", 0.6667, 0.3333, 0.2228], ["Ga", 0.8333, 0.6667, 0.2228], ["Ga", 0.8333, 0.1667, 0.2228], ["N", 0.1667, 0.6667, 0.2365], ["N", 0.3333, 1.0, 0.2365], ["N", 0.1667, 0.1667, 0.2365], ["N", 0.3333, 0.5, 0.2365], ["N", 0.5, 0.8333, 0.2365], ["N", 0.5, 0.3333, 0.2365], ["N", 0.6667, 0.6667, 0.2365], ["N", 0.8333, 1.0, 0.2365], ["N", 0.6667, 0.1667, 0.2365], ["N", 0.8333, 0.5, 0.2365], ["N", 0.0, 0.8333, 0.2365], ["N", 1.0, 0.3333, 0.2365], ["H", 0.3333, 1.0, 0.2584], ["H", 0.1667, 0.1667, 0.2584], ["H", 0.3333, 0.5, 0.2584], ["H", 0.5, 0.8333, 0.2584], ["H", 0.6667, 0.6667, 0.2584], ["H", 0.6667, 0.1667, 0.2584], ["H", 0.8333, 0.5, 0.2584], ["H", 0.0, 0.8333, 0.2584], ["H", 1.0, 0.3333, 0.2584], ["O", 0.0449, 0.3025, 0.721], ["Be", 0.0258, 0.4371, 0.796], ["Be", 0.1754, 0.5135, 0.6512], ["La", 0.7237, 0.8459, 0.9102], ["Be", 0.1947, 0.8413, 0.7474], ["Be", 0.95, 0.0109, 0.849], ["Be", 0.4629, 0.861, 0.8965], ["O", 0.1417, 0.232, 0.8895], ["Be", 0.762, 0.0749, 0.873], ["Be", 0.6652, 0.4726, 0.6463], ["La", 0.3025, 0.8009, 0.676], ["O", 0.1764, 0.3838, 0.9633], ["O", 0.5708, 0.2009, 0.7628], ["O", 0.3876, 0.21, 0.9592], ["O", 0.7485, 0.3011, 0.6878], ["O", 0.8301, 0.0057, 0.6873], ["O", 0.0577, 0.1571, 0.833], ["O", 0.9852, 0.4917, 0.875], ["O", 0.3008, 0.853, 0.8102], ["Be", 0.9985, 0.6298, 0.7896], ["O", 0.0073, 0.9875, 0.9605], ["O", 0.2677, 0.1005, 0.6398], ["Be", 0.0204, 0.3406, 0.9525], ["Be", 0.3148, 0.1301, 0.6709], ["O", 0.7847, 0.4746, 0.7299], ["Be", 0.2869, 0.9694, 0.8849], ["Be", 0.8053, 0.6409, 0.672], ["La", 0.4828, 0.6034, 0.6742], ["O", 0.5926, 0.7138, 0.8645], ["Be", 0.6527, 0.6232, 0.9518], ["La", 0.5277, 0.1534, 0.9274], ["O", 0.9327, 0.6128, 0.6859], ["Be", 0.9793, 0.2317, 0.8128], ["O", 0.2987, 0.6986, 0.9625], ["O", 0.5395, 0.4921, 0.6375], ["O", 0.9179, 0.1859, 0.9648], ["O", 0.1387, 0.16, 0.7541], ["O", 0.0668, 0.5491, 0.7292], ["O", 0.3183, 0.6521, 0.6397], ["Be", 0.9522, 0.3547, 0.859], ["O", 0.8862, 0.22, 0.875], ["Be", 0.6829, 0.0066, 0.8149], ["O", 0.6743, 0.8526, 0.6418], ["Be", 0.8324, 0.646, 0.9255], ["O", 0.1446, 0.8206, 0.8826], ["O", 0.7653, 0.7462, 0.682], ["O", 0.2905, 0.7716, 0.7528], ["O", 0.6613, 0.3228, 0.6403], ["O", 0.6769, 0.614, 0.9179], ["O", 0.8387, 0.2054, 0.6419], ["O", 0.0068, 0.3766, 0.8286], ["Be", 0.0797, 0.9216, 0.7092], ["O", 0.9945, 0.5002, 0.9634], ["La", 0.8318, 0.3067, 0.7439], ["Be", 0.6691, 0.6045, 0.8064], ["O", 0.3819, 0.0191, 0.857], ["O", 0.8893, 0.4524, 0.7866], ["La", 0.5773, 0.4914, 0.8729], ["Be", 0.7665, 0.8155, 0.7957], ["O", 0.3553, 0.9036, 0.912], ["O", 0.3245, 0.2581, 0.8517], ["O", 0.3939, 0.368, 0.9147], ["O", 0.0314, 0.3641, 0.9191], ["O", 0.9151, 0.9497, 0.7844], ["O", 0.2899, 0.0094, 0.7567], ["Be", 0.3986, 0.5086, 0.7441], ["Be", 0.5084, 0.9791, 0.859], ["O", 0.5072, 0.9805, 0.9593], ["O", 0.494, 0.9651, 0.6428], ["Be", 0.8417, 0.0398, 0.7785], ["O", 0.6824, 0.7789, 0.9606], ["O", 0.6622, 0.8619, 0.81], ["O", 0.1679, 0.0354, 0.6866], ["Be", 0.1163, 0.9688, 0.6524], ["Be", 0.8341, 0.4752, 0.9513], ["O", 0.9771, 0.975, 0.6435], ["O", 0.0582, 0.3176, 0.7819], ["O", 0.7979, 0.9673, 0.8579], ["Be", 0.149, 0.4703, 0.7155], ["O", 0.9047, 0.0702, 0.9165], ["Be", 0.1995, 0.6086, 0.7506], ["Be", 0.4272, 0.3545, 0.9467], ["Be", 0.5793, 0.9028, 0.6569], ["Be", 0.0085, 0.4881, 0.9097], ["La", 0.1268, 0.9426, 0.8019], ["O", 0.5063, 0.5438, 0.7203], ["O", 0.9545, 0.9198, 0.7261], ["La", 0.1754, 0.6578, 0.8435], ["O", 0.0541, 0.7637, 0.7687], ["O", 0.4119, 0.8031, 0.8644], ["Be", 0.1688, 0.2118, 0.8583], ["O", 0.4031, 0.1198, 0.8055], ["O", 0.8295, 0.6148, 0.6392], ["O", 0.3234, 0.1191, 0.8969], ["Be", 0.9959, 0.8123, 0.8834], ["Be", 0.2037, 0.7801, 0.908], ["La", 0.2979, 0.522, 0.9261], ["O", 0.1299, 0.8127, 0.7147], ["O", 0.7744, 0.7339, 0.8256], ["Be", 0.9467, 0.0803, 0.9475], ["Be", 0.132, 0.6584, 0.9527], ["O", 0.3382, 0.5587, 0.8408], ["La", 0.6484, 0.293, 0.813], ["Be", 0.4201, 0.8326, 0.9446], ["O", 0.2634, 0.5139, 0.7426], ["O", 0.8184, 0.1292, 0.8014], ["Be", 0.0309, 0.6492, 0.7134], ["O", 0.6991, 0.3314, 0.9595], ["Be", 0.9892, 0.2186, 0.9004], ["La", 0.376, 0.2314, 0.735], ["Be", 0.9871, 0.6394, 0.6515], ["Be", 0.266, 0.7549, 0.785], ["Be", 0.0275, 0.8678, 0.9459], ["La", 0.3142, 0.3831, 0.8095], ["O", 0.61, 0.0136, 0.8871], ["O", 0.8643, 0.515, 0.9172], ["O", 0.5769, 0.2867, 0.8647], ["O", 0.9475, 0.8058, 0.917], ["Be", 0.9022, 0.7329, 0.8409], ["O", 0.1497, 0.5979, 0.7911], ["Be", 0.8053, 0.8862, 0.6645], ["Be", 0.4077, 1.0, 0.8233], ["O", 0.4497, 0.2132, 0.6872], ["Be", 0.9908, 0.0214, 0.7532], ["O", 0.2102, 0.5279, 0.6848], ["O", 0.9981, 0.9023, 0.8542], ["O", 0.4778, 0.7697, 0.9204], ["O", 0.577, 0.4616, 0.8191], ["Be", 0.0985, 0.279, 0.7516], ["O", 0.6718, 0.4775, 0.6808], ["O", 0.1464, 0.6324, 0.9187], ["O", 0.5757, 0.0398, 0.8285], ["Be", 0.7634, 0.2745, 0.6554], ["O", 0.4028, 0.403, 0.7659], ["O", 0.4993, 0.4982, 0.9623], ["O", 0.0338, 0.5312, 0.6413], ["O", 0.1147, 0.8126, 0.6439], ["Be", 0.8555, 0.9852, 0.7179], ["O", 0.5059, 0.8195, 0.6844], ["O", 0.9994, 0.6982, 0.821], ["Be", 0.4102, 0.1796, 0.8639], ["Be", 0.7943, 0.4605, 0.6967], ["O", 0.1155, 0.799, 0.9596], ["O", 0.8448, 0.0549, 0.7459], ["Be", 0.6031, 0.3049, 0.6777], ["La", 0.0186, 0.2086, 0.673], ["O", 0.8569, 0.6486, 0.8706], ["Be", 0.4527, 0.6933, 0.8542], ["Be", 0.7012, 0.8179, 0.841], ["La", 0.7469, 0.6563, 0.7329], ["O", 0.6869, 0.6746, 0.7775], ["Be", 0.8879, 0.5453, 0.8846], ["Be", 0.2771, 0.231, 0.9001], ["O", 0.8042, 0.6122, 0.9612], ["Be", 0.4288, 0.0846, 0.7745], ["O", 0.1649, 0.3679, 0.6396]]}, "structure_after_r2scan": {"lattice_angstrom": [[9.567, 5.524, 0.0], [-9.567, 5.524, 0.0], [0.0, 0.0, 46.624]], "sites_fractional": [["Ga", 0.9995, 0.4991, 0.6014], ["Ga", 0.1625, 0.832, 0.6016], ["Ga", 0.9948, 0.9984, 0.6028], ["Ga", 0.1657, 0.3337, 0.5988], ["Ga", 0.3331, 0.6656, 0.6014], ["Ga", 0.3273, 0.1614, 0.6017], ["Ga", 0.5015, 0.501, 0.6015], ["Ga", 0.6687, 0.8381, 0.6029], ["Ga", 0.4978, 0.9961, 0.6028], ["Ga", 0.6624, 0.3303, 0.6001], ["Ga", 0.8319, 0.666, 0.599], ["Ga", 0.8328, 0.1739, 0.6019], ["N", 0.1671, 0.6681, 0.5878], ["N", 0.3319, 0.9966, 0.5883], ["N", 0.1622, 0.1633, 0.5879], ["N", 0.3366, 0.5009, 0.5873], ["N", 0.5006, 0.8316, 0.5882], ["N", 0.4944, 0.3292, 0.5882], ["N", 0.6675, 0.6716, 0.5878], ["N", 0.8332, 0.0055, 0.5889], ["N", 0.6619, 0.1639, 0.588], ["N", 0.8302, 0.4971, 0.5868], ["N", 0.9979, 0.8347, 0.5875], ["N", 0.9987, 0.3349, 0.5866], ["Ga", 0.167, 0.6672, 0.5462], ["Ga", 0.3335, 0.9993, 0.5465], ["Ga", 0.1658, 0.1656, 0.5461], ["Ga", 0.3343, 0.5007, 0.5458], ["Ga", 0.5003, 0.8331, 0.5465], ["Ga", 0.4989, 0.3325, 0.5462], ["Ga", 0.6666, 0.6679, 0.5461], ["Ga", 0.8336, 0.0009, 0.5467], ["Ga", 0.6659, 0.1657, 0.5462], ["Ga", 0.8334, 0.4993, 0.5456], ["Ga", 0.0002, 0.8341, 0.5459], ["Ga", 0.9993, 0.3337, 0.5456], ["N", 0.0, 0.5, 0.5323], ["N", 0.1667, 0.8333, 0.5323], ["N", 0.0, 0.0, 0.5323], ["N", 0.1667, 0.3333, 0.5323], ["N", 0.3333, 0.6667, 0.5323], ["N", 0.3333, 0.1667, 0.5323], ["N", 0.5, 0.5, 0.5323], ["N", 0.6667, 0.8333, 0.5323], ["N", 0.5, 0.0, 0.5323], ["N", 0.6667, 0.3333, 0.5323], ["N", 0.8333, 0.6667, 0.5323], ["N", 0.8333, 0.1667, 0.5323], ["Ga", 0.0, 0.5, 0.4904], ["Ga", 0.1667, 0.8333, 0.4904], ["Ga", 0.0, 0.0, 0.4904], ["Ga", 0.1667, 0.3333, 0.4904], ["Ga", 0.3333, 0.6667, 0.4904], ["Ga", 0.3333, 0.1667, 0.4904], ["Ga", 0.5, 0.5, 0.4904], ["Ga", 0.6667, 0.8333, 0.4904], ["Ga", 0.5, 0.0, 0.4904], ["Ga", 0.6667, 0.3333, 0.4904], ["Ga", 0.8333, 0.6667, 0.4904], ["Ga", 0.8333, 0.1667, 0.4904], ["N", 0.1667, 0.6667, 0.4766], ["N", 0.3333, 1.0, 0.4766], ["N", 0.1667, 0.1667, 0.4766], ["N", 0.3333, 0.5, 0.4766], ["N", 0.5, 0.8333, 0.4766], ["N", 0.5, 0.3333, 0.4766], ["N", 0.6667, 0.6667, 0.4766], ["N", 0.8333, 1.0, 0.4766], ["N", 0.6667, 0.1667, 0.4766], ["N", 0.8333, 0.5, 0.4766], ["N", 0.0, 0.8333, 0.4766], ["N", 1.0, 0.3333, 0.4766], ["Ga", 0.1667, 0.6667, 0.4347], ["Ga", 0.3333, 1.0, 0.4347], ["Ga", 0.1667, 0.1667, 0.4347], ["Ga", 0.3333, 0.5, 0.4347], ["Ga", 0.5, 0.8333, 0.4347], ["Ga", 0.5, 0.3333, 0.4347], ["Ga", 0.6667, 0.6667, 0.4347], ["Ga", 0.8333, 1.0, 0.4347], ["Ga", 0.6667, 0.1667, 0.4347], ["Ga", 0.8333, 0.5, 0.4347], ["Ga", 0.0, 0.8333, 0.4347], ["Ga", 1.0, 0.3333, 0.4347], ["N", 0.0, 0.5, 0.4209], ["N", 0.1667, 0.8333, 0.4209], ["N", 0.0, 0.0, 0.4209], ["N", 0.1667, 0.3333, 0.4209], ["N", 0.3333, 0.6667, 0.4209], ["N", 0.3333, 0.1667, 0.4209], ["N", 0.5, 0.5, 0.4209], ["N", 0.6667, 0.8333, 0.4209], ["N", 0.5, 0.0, 0.4209], ["N", 0.6667, 0.3333, 0.4209], ["N", 0.8333, 0.6667, 0.4209], ["N", 0.8333, 0.1667, 0.4209], ["Ga", 0.0, 0.5, 0.379], ["Ga", 0.1667, 0.8333, 0.379], ["Ga", 0.0, 0.0, 0.379], ["Ga", 0.1667, 0.3333, 0.379], ["Ga", 0.3333, 0.6667, 0.379], ["Ga", 0.3333, 0.1667, 0.379], ["Ga", 0.5, 0.5, 0.379], ["Ga", 0.6667, 0.8333, 0.379], ["Ga", 0.5, 0.0, 0.379], ["Ga", 0.6667, 0.3333, 0.379], ["Ga", 0.8333, 0.6667, 0.379], ["Ga", 0.8333, 0.1667, 0.379], ["N", 0.1667, 0.6667, 0.3652], ["N", 0.3333, 1.0, 0.3652], ["N", 0.1667, 0.1667, 0.3652], ["N", 0.3333, 0.5, 0.3652], ["N", 0.5, 0.8333, 0.3652], ["N", 0.5, 0.3333, 0.3652], ["N", 0.6667, 0.6667, 0.3652], ["N", 0.8333, 1.0, 0.3652], ["N", 0.6667, 0.1667, 0.3652], ["N", 0.8333, 0.5, 0.3652], ["N", 0.0, 0.8333, 0.3652], ["N", 1.0, 0.3333, 0.3652], ["H", 0.3333, 1.0, 0.3434], ["H", 0.1667, 0.1667, 0.3434], ["H", 0.3333, 0.5, 0.3434], ["H", 0.5, 0.8333, 0.3434], ["H", 0.6667, 0.6667, 0.3434], ["H", 0.6667, 0.1667, 0.3434], ["H", 0.8333, 0.5, 0.3434], ["H", 0.0, 0.8333, 0.3434], ["H", 1.0, 0.3333, 0.3434], ["Ga", 0.9984, 0.5002, 0.0036], ["Ga", 0.1623, 0.8339, 0.9993], ["Ga", 0.0013, 0.0009, 0.0006], ["Ga", 0.1676, 0.3389, 0.0013], ["Ga", 0.3293, 0.6699, 0.0015], ["Ga", 0.3401, 0.1725, 0.9979], ["Ga", 0.4994, 0.4998, 0.0026], ["Ga", 0.6684, 0.8266, 0.9986], ["Ga", 0.5031, 0.9978, 0.999], ["Ga", 0.6689, 0.3324, 0.999], ["Ga", 0.831, 0.6623, 0.0009], ["Ga", 0.8396, 0.1679, 0.001], ["N", 0.1642, 0.6705, 0.0151], ["N", 0.3336, 0.0008, 0.0116], ["N", 0.171, 0.1703, 0.0126], ["N", 0.3346, 0.5051, 0.0146], ["N", 0.5031, 0.8321, 0.0132], ["N", 0.5038, 0.3337, 0.0141], ["N", 0.6673, 0.664, 0.0151], ["N", 0.832, 0.9966, 0.0135], ["N", 0.6687, 0.165, 0.0129], ["N", 0.8309, 0.4978, 0.0151], ["N", 0.9971, 0.8324, 0.0139], ["N", 0.0013, 0.3358, 0.0159], ["Ga", 0.1664, 0.6676, 0.0564], ["Ga", 0.3333, 0.0003, 0.0546], ["Ga", 0.1679, 0.1673, 0.0551], ["Ga", 0.3335, 0.501, 0.0562], ["Ga", 0.5013, 0.8335, 0.0552], ["Ga", 0.5008, 0.333, 0.0556], ["Ga", 0.6671, 0.6669, 0.0561], ["Ga", 0.8326, 0.9989, 0.0554], ["Ga", 0.667, 0.1667, 0.0551], ["Ga", 0.8321, 0.4995, 0.0562], ["Ga", 0.9994, 0.8328, 0.0557], ["Ga", 0.0001, 0.3335, 0.0568], ["N", 0.0, 0.5, 0.0694], ["N", 0.1667, 0.8333, 0.0694], ["N", 0.0, 0.0, 0.0694], ["N", 0.1667, 0.3333, 0.0694], ["N", 0.3333, 0.6667, 0.0694], ["N", 0.3333, 0.1667, 0.0694], ["N", 0.5, 0.5, 0.0694], ["N", 0.6667, 0.8333, 0.0694], ["N", 0.5, 0.0, 0.0694], ["N", 0.6667, 0.3333, 0.0694], ["N", 0.8333, 0.6667, 0.0694], ["N", 0.8333, 0.1667, 0.0694], ["Ga", 0.0, 0.5, 0.1114], ["Ga", 0.1667, 0.8333, 0.1114], ["Ga", 0.0, 0.0, 0.1114], ["Ga", 0.1667, 0.3333, 0.1114], ["Ga", 0.3333, 0.6667, 0.1114], ["Ga", 0.3333, 0.1667, 0.1114], ["Ga", 0.5, 0.5, 0.1114], ["Ga", 0.6667, 0.8333, 0.1114], ["Ga", 0.5, 0.0, 0.1114], ["Ga", 0.6667, 0.3333, 0.1114], ["Ga", 0.8333, 0.6667, 0.1114], ["Ga", 0.8333, 0.1667, 0.1114], ["N", 0.1667, 0.6667, 0.1251], ["N", 0.3333, 1.0, 0.1251], ["N", 0.1667, 0.1667, 0.1251], ["N", 0.3333, 0.5, 0.1251], ["N", 0.5, 0.8333, 0.1251], ["N", 0.5, 0.3333, 0.1251], ["N", 0.6667, 0.6667, 0.1251], ["N", 0.8333, 1.0, 0.1251], ["N", 0.6667, 0.1667, 0.1251], ["N", 0.8333, 0.5, 0.1251], ["N", 0.0, 0.8333, 0.1251], ["N", 1.0, 0.3333, 0.1251], ["Ga", 0.1667, 0.6667, 0.1671], ["Ga", 0.3333, 1.0, 0.1671], ["Ga", 0.1667, 0.1667, 0.1671], ["Ga", 0.3333, 0.5, 0.1671], ["Ga", 0.5, 0.8333, 0.1671], ["Ga", 0.5, 0.3333, 0.1671], ["Ga", 0.6667, 0.6667, 0.1671], ["Ga", 0.8333, 1.0, 0.1671], ["Ga", 0.6667, 0.1667, 0.1671], ["Ga", 0.8333, 0.5, 0.1671], ["Ga", 0.0, 0.8333, 0.1671], ["Ga", 1.0, 0.3333, 0.1671], ["N", 0.0, 0.5, 0.1808], ["N", 0.1667, 0.8333, 0.1808], ["N", 0.0, 0.0, 0.1808], ["N", 0.1667, 0.3333, 0.1808], ["N", 0.3333, 0.6667, 0.1808], ["N", 0.3333, 0.1667, 0.1808], ["N", 0.5, 0.5, 0.1808], ["N", 0.6667, 0.8333, 0.1808], ["N", 0.5, 0.0, 0.1808], ["N", 0.6667, 0.3333, 0.1808], ["N", 0.8333, 0.6667, 0.1808], ["N", 0.8333, 0.1667, 0.1808], ["Ga", 0.0, 0.5, 0.2228], ["Ga", 0.1667, 0.8333, 0.2228], ["Ga", 0.0, 0.0, 0.2228], ["Ga", 0.1667, 0.3333, 0.2228], ["Ga", 0.3333, 0.6667, 0.2228], ["Ga", 0.3333, 0.1667, 0.2228], ["Ga", 0.5, 0.5, 0.2228], ["Ga", 0.6667, 0.8333, 0.2228], ["Ga", 0.5, 0.0, 0.2228], ["Ga", 0.6667, 0.3333, 0.2228], ["Ga", 0.8333, 0.6667, 0.2228], ["Ga", 0.8333, 0.1667, 0.2228], ["N", 0.1667, 0.6667, 0.2365], ["N", 0.3333, 1.0, 0.2365], ["N", 0.1667, 0.1667, 0.2365], ["N", 0.3333, 0.5, 0.2365], ["N", 0.5, 0.8333, 0.2365], ["N", 0.5, 0.3333, 0.2365], ["N", 0.6667, 0.6667, 0.2365], ["N", 0.8333, 1.0, 0.2365], ["N", 0.6667, 0.1667, 0.2365], ["N", 0.8333, 0.5, 0.2365], ["N", 0.0, 0.8333, 0.2365], ["N", 1.0, 0.3333, 0.2365], ["H", 0.3333, 1.0, 0.2584], ["H", 0.1667, 0.1667, 0.2584], ["H", 0.3333, 0.5, 0.2584], ["H", 0.5, 0.8333, 0.2584], ["H", 0.6667, 0.6667, 0.2584], ["H", 0.6667, 0.1667, 0.2584], ["H", 0.8333, 0.5, 0.2584], ["H", 0.0, 0.8333, 0.2584], ["H", 1.0, 0.3333, 0.2584], ["O", 0.061, 0.3459, 0.7251], ["Be", 0.0156, 0.4499, 0.7971], ["Be", 0.2392, 0.4975, 0.6524], ["La", 0.7192, 0.8523, 0.9102], ["Be", 0.1947, 0.8614, 0.7486], ["Be", 0.9432, 0.0231, 0.8499], ["Be", 0.4559, 0.8692, 0.897], ["O", 0.1371, 0.2417, 0.8891], ["Be", 0.7535, 0.0821, 0.8733], ["Be", 0.678, 0.4959, 0.6468], ["La", 0.3023, 0.812, 0.6742], ["O", 0.1701, 0.3845, 0.9633], ["O", 0.5776, 0.2219, 0.7614], ["O", 0.3845, 0.2133, 0.9591], ["O", 0.777, 0.327, 0.6874], ["O", 0.8446, 0.0277, 0.6865], ["O", 0.0487, 0.1664, 0.8331], ["O", 0.9755, 0.4987, 0.8757], ["O", 0.2914, 0.864, 0.8114], ["Be", 0.9987, 0.6443, 0.7919], ["O", 0.0041, 0.993, 0.9607], ["O", 0.2815, 0.1106, 0.6396], ["Be", 0.0153, 0.3448, 0.9525], ["Be", 0.3322, 0.1461, 0.6705], ["O", 0.887, 0.532, 0.7266], ["Be", 0.2825, 0.9783, 0.8849], ["Be", 0.8299, 0.6671, 0.6718], ["La", 0.5273, 0.6363, 0.6791], ["O", 0.588, 0.724, 0.8644], ["Be", 0.6465, 0.6281, 0.9521], ["La", 0.526, 0.157, 0.9265], ["O", 0.9588, 0.6428, 0.6817], ["Be", 0.9698, 0.242, 0.8132], ["O", 0.297, 0.7006, 0.963], ["O", 0.5457, 0.5084, 0.6395], ["O", 0.9101, 0.1899, 0.9643], ["O", 0.1375, 0.1802, 0.7566], ["O", 0.167, 0.6249, 0.712], ["O", 0.328, 0.6479, 0.641], ["Be", 0.939, 0.361, 0.86], ["O", 0.8762, 0.2273, 0.8764], ["Be", 0.677, 0.0144, 0.8142], ["O", 0.6828, 0.8636, 0.6431], ["Be", 0.8259, 0.6522, 0.9261], ["O", 0.1379, 0.83, 0.8832], ["O", 0.7942, 0.7733, 0.6835], ["O", 0.2981, 0.7994, 0.7556], ["O", 0.6725, 0.3453, 0.6408], ["O", 0.6702, 0.6192, 0.9183], ["O", 0.8365, 0.2168, 0.6406], ["O", 0.9805, 0.3779, 0.8289], ["Be", 0.0891, 0.9408, 0.7093], ["O", 0.9927, 0.5068, 0.9634], ["La", 0.8198, 0.3083, 0.7447], ["Be", 0.6734, 0.6164, 0.8071], ["O", 0.3776, 0.0299, 0.8567], ["O", 0.88, 0.4644, 0.7861], ["La", 0.5652, 0.498, 0.873], ["Be", 0.7638, 0.8255, 0.7956], ["O", 0.3502, 0.9156, 0.911], ["O", 0.317, 0.2621, 0.8499], ["O", 0.3858, 0.3728, 0.9153], ["O", 0.0265, 0.3719, 0.9193], ["O", 0.9089, 0.9595, 0.783], ["O", 0.292, 0.0325, 0.7556], ["Be", 0.4441, 0.543, 0.7453], ["Be", 0.502, 0.9867, 0.8592], ["O", 0.5056, 0.9818, 0.9595], ["O", 0.4968, 0.9705, 0.6418], ["Be", 0.8373, 0.051, 0.7771], ["O", 0.6753, 0.7832, 0.9607], ["O", 0.6563, 0.8697, 0.8092], ["O", 0.1882, 0.0453, 0.6866], ["Be", 0.129, 0.9832, 0.6519], ["Be", 0.8306, 0.4815, 0.9517], ["O", 0.9862, 0.9817, 0.6433], ["O", 0.0571, 0.3364, 0.7836], ["O", 0.7896, 0.9778, 0.8575], ["Be", 0.1965, 0.492, 0.7141], ["O", 0.9032, 0.0767, 0.9165], ["Be", 0.2742, 0.6766, 0.7378], ["Be", 0.4227, 0.3581, 0.9469], ["Be", 0.5854, 0.916, 0.6571], ["Be", 0.0034, 0.4966, 0.91], ["La", 0.1269, 0.956, 0.8048], ["O", 0.5609, 0.5716, 0.724], ["O", 0.9696, 0.9505, 0.7261], ["La", 0.169, 0.6682, 0.8453], ["O", 0.0568, 0.7812, 0.7711], ["O", 0.4071, 0.8124, 0.8647], ["Be", 0.1642, 0.2218, 0.8578], ["O", 0.4093, 0.1326, 0.8048], ["O", 0.8321, 0.6348, 0.6383], ["O", 0.3149, 0.1271, 0.8964], ["Be", 0.9907, 0.8228, 0.8845], ["Be", 0.1983, 0.7911, 0.9088], ["La", 0.2909, 0.525, 0.9263], ["O", 0.12, 0.8251, 0.7177], ["O", 0.7722, 0.7491, 0.8262], ["Be", 0.9433, 0.0854, 0.9476], ["Be", 0.1294, 0.6637, 0.9527], ["O", 0.3302, 0.5621, 0.8432], ["La", 0.6489, 0.3061, 0.8143], ["Be", 0.4235, 0.8312, 0.9466], ["O", 0.3251, 0.5721, 0.7385], ["O", 0.8108, 0.1376, 0.7997], ["Be", 0.0429, 0.6585, 0.7118], ["O", 0.6978, 0.3358, 0.9596], ["Be", 0.984, 0.2259, 0.9006], ["La", 0.3657, 0.2473, 0.7331], ["Be", 0.9908, 0.6494, 0.6486], ["Be", 0.25, 0.76, 0.7862], ["Be", 0.0243, 0.8733, 0.9463], ["La", 0.3104, 0.397, 0.8088], ["O", 0.6033, 0.0213, 0.8877], ["O", 0.8603, 0.5237, 0.9179], ["O", 0.5698, 0.2957, 0.8669], ["O", 0.9411, 0.8116, 0.9179], ["Be", 0.8958, 0.7455, 0.8421], ["O", 0.1351, 0.6105, 0.7959], ["Be", 0.8302, 0.9096, 0.6639], ["Be", 0.4072, 0.0108, 0.8228], ["O", 0.467, 0.2358, 0.6872], ["Be", 0.9971, 0.0408, 0.754], ["O", 0.2523, 0.4716, 0.6843], ["O", 0.9921, 0.9154, 0.856], ["O", 0.4709, 0.7749, 0.9202], ["O", 0.5783, 0.4745, 0.8201], ["Be", 0.0906, 0.2925, 0.754], ["O", 0.6984, 0.5011, 0.6821], ["O", 0.1435, 0.6416, 0.9187], ["O", 0.573, 0.0481, 0.829], ["Be", 0.788, 0.3123, 0.6534], ["O", 0.4059, 0.4178, 0.7659], ["O", 0.4959, 0.5014, 0.9626], ["O", 0.9999, 0.5177, 0.6403], ["O", 0.1247, 0.8219, 0.6417], ["Be", 0.8676, 0.0082, 0.7172], ["O", 0.5096, 0.8381, 0.6853], ["O", 0.9926, 0.7128, 0.8226], ["Be", 0.4025, 0.1878, 0.8643], ["Be", 0.8356, 0.4913, 0.6941], ["O", 0.1137, 0.8044, 0.9595], ["O", 0.8509, 0.0809, 0.7446], ["Be", 0.6224, 0.329, 0.678], ["La", 0.0102, 0.2493, 0.6741], ["O", 0.8485, 0.6574, 0.8713], ["Be", 0.4455, 0.7006, 0.8553], ["Be", 0.6944, 0.8283, 0.8406], ["La", 0.8011, 0.6893, 0.7359], ["O", 0.6962, 0.6834, 0.7777], ["Be", 0.8793, 0.5536, 0.8853], ["Be", 0.2672, 0.2354, 0.9011], ["O", 0.7993, 0.617, 0.9616], ["Be", 0.4321, 0.1077, 0.773], ["O", 0.1646, 0.356, 0.6372]]}, "definitions": "The barrier for holes is the channel's valence edge less the insulator's, and that for electrons is the insulator's conduction edge less the channel's. By our own rule, the glass's valence edge passes over one filled level for every 20 anions, which in oxides usually puts it 0.2 to 0.7 eV under the highest, and with nitrogen can put it further. Its conduction edge passes over up to as many empty levels that are spread over fewer than ten atoms.", "run_times": ["r²SCAN and HSE06 on the channel's crystal (4 atoms): 11 s on 16 vCPUs (Intel Xeon).", "melt, quench and vibrations of the glass with PET-MAD, 6 runs (126 atoms): 3,064 to 4,142 s each on 4 vCPUs (AMD EPYC).", "r²SCAN relaxation of the glass in the DFT code, 6 runs (126 atoms): 111 to 193 s each on 16 vCPUs (AMD EPYC, Intel Xeon).", "levels of the glass in the DFT code, once with HSE06 and twice with dielectric-dependent PBE0, 6 runs (126 atoms): 184 to 277 s each on 16 vCPUs (AMD EPYC, Intel Xeon).", "melt and quench of the insulator on the channel with PET-MAD, 10 runs (324 atoms): 1,222 to 2,664 s each on 16 vCPUs (AMD EPYC, Intel Xeon).", "r²SCAN relaxation of the stack in the DFT code, 10 runs (414 atoms): 381 to 1,903 s each on 16 vCPUs (Intel Xeon)."]}